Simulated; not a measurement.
{"formula": "Mn5CrO8", "space_group": "C2/m", "property": "lattice thermal conductivity", "of": {"temperature_K": 300}, "method": {"name": "the phonons' Boltzmann equation with three-phonon, four-phonon and isotope scattering but none by spins, and wave-like tunnelling between branches, on forces from r²SCAN+U", "program": "The DFT code, phono3py 4.13 and FourPhonon 1.3, with our own scripts for the force constants", "known_error": "In our test of r²SCAN near 300 K on 44 crystals that are bonded in three dimensions, it lay typically 13% above single crystals' measured values and 50% above polycrystals', and one in ten was off by a factor of 2. None of those was a metal or a magnet, or held hydrogen."}, "notes": ["The conductivity is a mean over directions, for the perfect lattice as it is at 0 K, whether or not that survives to this temperature.", "The force constants were fitted to the forces in 50 randomly displaced supercells, with Born charges found by perturbation theory with PBEsol+U, on the crystal as relaxed in that, with a U of 2.8 eV on Cr and 3.9 eV on Mn.", "The strongest bonds set the cubic forces' share, which says little of a loosely held atom.", "The carriers' medians are weighted by the heat that each mode carries, and that of the free path needn't be the product of the other two. These medians follow whichever modes still carry the heat, so more scattering can raise them.", "Branches are counted from the lowest at each wavevector.", "The phonons' mesh has 490 wavevectors, and a listed mode's share of the heat is that of all its equivalent wavevectors together. The modes nearest Γ also stand for the longer waves that the mesh misses, so their shares, and those of the lowest frequencies, depend on the mesh.", "Tunnelling between branches is in the conductivity, and is left out of the shares of the heat and of the medians.", "The crystal is taken as perfectly ordered, and any mixing of its elements on one kind of site, as in a solid solution, would usually lower the conductivity, and greatly if their masses differ widely.", "An element's sites are numbered in the order in which the structure lists them.", "The heat capacity and the diffusivity too are the vibrations' alone.", "Wavevectors q are in the reciprocal axes of the conventional cell.", "The remaining notes are on the crystal's structure and ground state.", "In our tests on oxides, the gap in r²SCAN with a U missed measured ones by 0.5 eV on average, and was about as often too wide as too narrow.", "r²SCAN+U can choose the wrong magnetic order, or give one to a crystal that really has none."], "caution": "The crystal's structure or ground state is in some doubt; see the notes after the results.", "structure": {"cell": {"a": 10.77, "b": 5.831, "c": 5.86, "beta": 122.26}, "sites": [["Mn", "2a", 0, 0, 0], ["Mn", "4f", 0.25, 0.25, 0.5], ["Mn", "4i", 0.3718, 0, 0.1162], ["Cr", "2c", 0, 0, 0.5], ["O", "4i", 0.2238, 0, 0.6999], ["O", "4i", 0.2486, 0, 0.2841], ["O", "8j", 0.0056, 0.2236, 0.2495]], "relaxed_in": "r²SCAN+U (U = 1.7 eV on Mn and 1 eV on Cr)", "starting_structure": "a calculated one from the Materials Project"}, "values": {"conductivity_W_per_m_K": 13, "conductivity_by_axis_W_per_m_K": {"a": 12, "b": 13, "c": 14}, "principal_conductivities_W_per_m_K": [11, 13, 14], "isotopically_pure_conductivity_W_per_m_K": 13, "conductivity_in_100_nm_grains_W_per_m_K": 7.5, "conductivity_by_axis_within_one_100_nm_grain_W_per_m_K": {"a": 6.9, "b": 8.0, "c": 8.4}, "frequency_below_which_heat_is_carried_in_100_nm_grains_cm-1": {"50%": 93, "90%": 264}, "percent_of_heat_by_the_lowest_three_branches_in_100_nm_grains": 71, "lattice_thermal_diffusivity_mm2_per_s": 4.4, "isochoric_heat_capacity_MJ_per_m3_K": 2.86, "heat_carriers": {"median_free_path_nm": 64, "median_speed_km_per_s": 3.4, "median_lifetime_ps": 16, "percent_of_heat_capacity_that_carries_half_the_heat": 0.89}, "frequency_below_which_heat_is_carried_cm-1": {"50%": 75, "90%": 198}, "percent_of_heat_by_frequency_cm-1": {"0 to 50": 25, "50 to 100": 45, "100 to 150": 15, "150 to 200": 4, "200 to 250": 3, "250 to 300": 2, "over 300": 4}, "percent_of_heat_by_branch": {"1": 25, "2": 37, "3": 21, "4": 3, "5": 1, "6": 1, "7 to 42": 13}, "modes_that_carry_the_most_heat": [{"branch": 3, "at": "q = (0, 1/7, 0)", "equivalent_wavevectors": 2, "frequency_cm-1": 61, "speed_km_per_s": 7.1, "lifetime_ps": 32, "percent_of_heat": 2.8}, {"branch": 2, "at": "q = (1/5, 0, −1/7)", "equivalent_wavevectors": 2, "frequency_cm-1": 31, "speed_km_per_s": 3.6, "lifetime_ps": 120, "percent_of_heat": 2.7}, {"branch": 3, "at": "q = (1/5, 0, −1/7)", "equivalent_wavevectors": 2, "frequency_cm-1": 61, "speed_km_per_s": 6.9, "lifetime_ps": 31, "percent_of_heat": 2.5}, {"branch": 2, "at": "q = (0, 1/7, 0)", "equivalent_wavevectors": 2, "frequency_cm-1": 33, "speed_km_per_s": 3.9, "lifetime_ps": 95, "percent_of_heat": 2.5}, {"branch": 1, "at": "q = (1/5, 1/7, −1/7)", "equivalent_wavevectors": 4, "frequency_cm-1": 43, "speed_km_per_s": 3.7, "lifetime_ps": 58, "percent_of_heat": 2.2}, {"branch": 1, "at": "q = (1/5, 0, 0)", "equivalent_wavevectors": 2, "frequency_cm-1": 25, "speed_km_per_s": 3.5, "lifetime_ps": 130, "percent_of_heat": 2.2}, {"branch": 3, "at": "q = (1/5, 1/7, 0)", "equivalent_wavevectors": 4, "frequency_cm-1": 78, "speed_km_per_s": 6.8, "lifetime_ps": 17, "percent_of_heat": 2.2}, {"branch": 2, "at": "q = (1/5, 0, 0)", "equivalent_wavevectors": 2, "frequency_cm-1": 25, "speed_km_per_s": 3.4, "lifetime_ps": 130, "percent_of_heat": 2.1}], "heat_capacity_weighted_anharmonic_linewidth_percent_of_frequency": 1.5, "cubic_forces_at_classical_thermal_displacements_percent_of_harmonic": 16, "four_phonon_percent_of_heat_carrying_phonons_scattering": 4, "tunnelling_percent_of_conductivity": 3}, "ground_state": {"method": "r²SCAN+U", "program": "dft", "energy_above_hull_meV_per_atom": 12, "magnetic_order": "antiferromagnetic", "kind_of_order_is_decided_in_this_method": false}, "notes_on_the_results": {"notes": ["The direction of the lowest principal value lies 3° from the normal to b and c.", "The forces are those of the antiferromagnetic state that was calculated, at 0 K. Its spins or orbitals then have less symmetry than the crystal, so the fit averages the force constants over their domains, and misses the harmonic forces by 2.8%. Heat that the spins carry is left out, and so is their scattering of phonons. That scattering would lower the lattice's part, above all where the spins are disordered. In our test at 300 K, MnF₂, MnO and MnTe, and NiO and Fe₂O₃ with a U, came out at 0.7 to 1.4 times their measured conductivities, but Cr₂O₃ at 3.4 times.", "The conductivity would be 4% higher without four-phonon scattering, and 1% lower in the relaxation-time approximation.", "Our own correction for the longest sound waves, which phono3py's mesh samples poorly, gives 15% of the conductivity.", "The grains' walls are taken to scatter every phonon. The conductivity in grains includes 0.42 W/(m K) of tunnelling, which was calculated again with the walls' scattering added to the modes' widths. The values by axis within one grain include tunnelling.", "Tunnelling isn't calculated again for the mean values without four-phonon scattering and with one isotope of each element, but is held at 0.41 W/(m K).", "By the fitted force constants, the lowest optical mode at Γ is 140 cm⁻¹, with 81% of its kinetic energy on Mn (62% on Mn2) and 15% on O; and the lowest mode of the waves that double the cell, at q = (1/2, 1/2, 0), is 80 cm⁻¹, with 53% of its kinetic energy on Mn (21% on Mn3 and 18% on Mn2), 29% on O (17% on O3) and 17% on Cr. A mode can be low because its atoms are heavy, so these shares needn't show which atom is held most loosely.", "A separate calculation of its harmonic spectrum, by frozen waves, found no imaginary mode at its own wavevectors.", "The remaining notes are on the crystal's structure and ground state.", "The magnetic order is undecided, since the lowest states are too close to rank with confidence.", "The gap depends on the order: in r²SCAN+U and on the same k-points, another state, with a net moment of 1.0 μB per formula unit, has a gap that is 0.16 eV narrower."]}, "run_times": {"this_property": ["Drawing of randomly displaced supercells: 3 s on 4 vCPUs (AMD EPYC).", "r²SCAN+U single point, 54 runs (spin-polarised): from 40 s (84 atoms, 2×2×2 k-mesh) to 4.2 min (140 atoms, 12 k-points) on 16 vCPUs (AMD EPYC), summing to 88 min.", "PBEsol+U single point, 2 runs (28 atoms, 36 k-points, spin-polarised): 24 to 45 s each on 4 vCPUs (AMD EPYC).", "PBEsol+U single point (28 atoms, 140 k-points, spin-polarised): 31 s on 16 vCPUs (AMD EPYC).", "PBEsol+U search for the lowest filling of the orbitals (28 atoms, 8 k-points, spin-polarised, light settings): 13 s on 4 vCPUs (AMD EPYC).", "PBEsol+U relaxation (28 atoms, 36 k-points, spin-polarised, 5 steps): 21 s on 16 vCPUs (AMD EPYC).", "PBEsol+U single point with band energies, 3 runs (28 atoms, 140 k-points, spin-polarised): from 30 s (bands at 10 k-points) to 50 s (bands at 77 k-points) on 16 vCPUs (AMD EPYC), summing to 2.1 min.", "PBEsol+U DFPT permittivity and Born charges with their ground state (28 atoms, 72 k-points, further k-points of its own for the field's response, spin-polarised): 1.7 min on 16 vCPUs (AMD EPYC).", "phono3py and FourPhonon, phonon Boltzmann transport with three-phonon scattering and randomly sampled four-phonon processes, after a fit of force constants to given forces (14 atoms, 490 three-phonon q-points): 4.4 min on 16 vCPUs (AMD EPYC).", "Together these used 26 vCPU-hours."]}}